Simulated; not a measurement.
{"material": "amorphous BaO on Si", "family": "amorphous insulators on silicon, germanium and other cubic channels", "design": {"channel": "Si", "host": "Ba", "guest": null, "share": 0.3, "nitrogen": 0}, "what": "one periodic stack of amorphous BaO and Si(001), with two interfaces", "formula": "Ba49O65Si88", "method": "A stack is periodic, with two abrupt interfaces on Si(001), and has no native oxide, interlayer, hydrogen or fixed charge. The insulator has just enough extra anions to take the electrons of the faces' cut bonds. The insulator was melted and quenched between the faces by the learned potential PET-MAD, with every mass set to 25 u, under restraints that keep the channel whole, its back bonds free of anions, the anions apart and the film unpolarised. Then r²SCAN relaxed it for up to about eight steps at one k-point, with the channel's inner planes held, and lined up the two sides by the potentials at their atoms. The insulator's edges are medians over 6 cells of the glass alone, which PET-MAD quenched and r²SCAN relaxed. They are from PBE0 with 1/ε∞ of exact exchange, in one snapshot of PET-MAD's zero-point and 300 K vibrations. The channel's edges are HSE06's at r²SCAN's lattice, with the valence edge raised as spin–orbit coupling raises r²SCAN's. The code is our DFT code, but for the channel's lattice and spin–orbit shift and the glass's ε∞, which are VASP's.", "check_against_measurements": {"summary": "This method failed its check, against internal photoemission from one group on 12 channels and photoemission from seven groups on silicon. Between channels, a change in the insulator's conduction edge over the channel's valence edge was 0.68 eV off (root mean square), where 0.5 was allowed and predicting no change gives 0.70. A change of insulator was 0.69 eV off for electrons, against 0.64, and 0.87 for holes, against 0.92. Without silica, both were about twice as far off as predicting no change. Against internal photoemission, the conduction edges of insulators other than silica lay 0.5 eV too low on silicon, on average, and 0.5 eV too high on germanium. Barriers for holes were 0.7 eV too high on average, and Al₂O₃'s and HfO₂'s on silicon 0.9 to 2.3 eV too high. Nine of the alloy channels weren't compared, SiGe among them. The channel's gap, which the barrier for electrons subtracts, is unchecked, as are the density, the permittivity and the bonds.", "properties": {}}, "caveats": ["The potential feels no long-range field, and it sets where the ions near the interface end up, and so the interface's dipole. Melting eight pairs again in r²SCAN moved their mean barriers by up to 0.7 eV, and the standard errors leave that out.", "A stack has a gap if r²SCAN gives it over 0.3 eV at its one k-point. The others are averaged in, and the mean is unsound if they are the majority.", "By our own rule, a cell is partly crystallised if its cations' strongest Bragg peak is over half a perfect crystal's. Glassy ones have 0.15 to 0.4 of it, and some lie between.", "The hybrid's gaps of these glasses can miss those of real films by about 2 eV either way. Silica's is 9.9 eV against a measured 8.9 (Afanas'ev and Stesmans, 2000)."], "this_stack": {"electron_barrier_ev": null, "hole_barrier_ev": null, "r2scan_gap_at_one_k_point_ev": 0.01}, "mean_of_all_stacks": {"electron_barrier_ev": null, "hole_barrier_ev": null, "percent_with_a_gap": 40.0}, "partly_crystallised": false, "strongest_bragg_peak_of_the_cations": 0.238, "mean_atom_of_the_channel_faces": {"bonds_to_insulator_anions": 2.188, "bonds_to_insulator_cations": 0.0, "bonds_along_the_face": 0.0, "share_with_under_four_bonds": 0.0}, "largest_force_left_ev_angstrom": 0.116, "quench_ps": 13.8, "structure_from_learned_potential": {"lattice_angstrom": [[10.88, 0.0, 0.0], [0.0, 10.88, 0.0], [0.0, 0.0, 38.643]], "sites_fractional": [["Si", 0.0135, 0.0243, 0.3547], ["Si", 0.2459, 0.1714, 0.371], ["Si", 0.9752, 0.4819, 0.3536], ["Si", 0.2715, 0.7772, 0.3528], ["Si", 0.4914, 0.977, 0.3493], ["Si", 0.7675, 0.2719, 0.3558], ["Si", 0.5226, 0.521, 0.3539], ["Si", 0.7358, 0.7325, 0.3502], ["Si", 0.118, 0.3798, 0.3177], ["Si", 0.3703, 0.1257, 0.3204], ["Si", 0.1236, 0.8813, 0.3191], ["Si", 0.3716, 0.6232, 0.3192], ["Si", 0.6245, 0.3745, 0.3187], ["Si", 0.8705, 0.1276, 0.3192], ["Si", 0.6303, 0.8725, 0.3149], ["Si", 0.8759, 0.6221, 0.316], ["Si", 0.9991, 0.2507, 0.2827], ["Si", 0.2496, 0.002, 0.2824], ["Si", 0.0021, 0.7519, 0.2827], ["Si", 0.2474, 0.4991, 0.2829], ["Si", 0.4966, 0.25, 0.2837], ["Si", 0.7524, 0.003, 0.2818], ["Si", 0.498, 0.7469, 0.2818], ["Si", 0.7486, 0.4979, 0.2814], ["Si", 0.125, 0.125, 0.2463], ["Si", 0.375, 0.375, 0.2463], ["Si", 0.125, 0.625, 0.2463], ["Si", 0.375, 0.875, 0.2463], ["Si", 0.625, 0.125, 0.2463], ["Si", 0.875, 0.375, 0.2463], ["Si", 0.625, 0.625, 0.2463], ["Si", 0.875, 0.875, 0.2463], ["Si", 0.0, 0.0, 0.2112], ["Si", 0.25, 0.25, 0.2112], ["Si", 0.0, 0.5, 0.2112], ["Si", 0.25, 0.75, 0.2112], ["Si", 0.5, 0.0, 0.2112], ["Si", 0.75, 0.25, 0.2112], ["Si", 0.5, 0.5, 0.2112], ["Si", 0.75, 0.75, 0.2112], ["Si", 0.125, 0.375, 0.176], ["Si", 0.375, 0.125, 0.176], ["Si", 0.125, 0.875, 0.176], ["Si", 0.375, 0.625, 0.176], ["Si", 0.625, 0.375, 0.176], ["Si", 0.875, 0.125, 0.176], ["Si", 0.625, 0.875, 0.176], ["Si", 0.875, 0.625, 0.176], ["Si", 0.0, 0.25, 0.1408], ["Si", 0.25, 0.0, 0.1408], ["Si", 0.0, 0.75, 0.1408], ["Si", 0.25, 0.5, 0.1408], ["Si", 0.5, 0.25, 0.1408], ["Si", 0.75, 0.0, 0.1408], ["Si", 0.5, 0.75, 0.1408], ["Si", 0.75, 0.5, 0.1408], ["Si", 0.125, 0.125, 0.1056], ["Si", 0.375, 0.375, 0.1056], ["Si", 0.125, 0.625, 0.1056], ["Si", 0.375, 0.875, 0.1056], ["Si", 0.625, 0.125, 0.1056], ["Si", 0.875, 0.375, 0.1056], ["Si", 0.625, 0.625, 0.1056], ["Si", 0.875, 0.875, 0.1056], ["Si", 0.0022, 0.0004, 0.0693], ["Si", 0.2501, 0.2508, 0.07], ["Si", 0.9994, 0.501, 0.0707], ["Si", 0.2488, 0.7508, 0.0697], ["Si", 0.5016, 0.9984, 0.071], ["Si", 0.7527, 0.2482, 0.0697], ["Si", 0.5009, 0.499, 0.0688], ["Si", 0.75, 0.7467, 0.0699], ["Si", 0.1261, 0.3794, 0.0355], ["Si", 0.3773, 0.1242, 0.0363], ["Si", 0.1236, 0.8738, 0.0331], ["Si", 0.3716, 0.6241, 0.0337], ["Si", 0.6296, 0.373, 0.0334], ["Si", 0.8776, 0.1235, 0.0333], ["Si", 0.6291, 0.8759, 0.0356], ["Si", 0.877, 0.6246, 0.0344], ["Si", 0.9876, 0.2716, 0.0004], ["Si", 0.2731, 0.9824, 0.0005], ["Si", 0.9881, 0.7567, 0.9974], ["Si", 0.2143, 0.5283, 0.9987], ["Si", 0.5295, 0.2135, 0.0011], ["Si", 0.7583, 0.9905, 0.9979], ["Si", 0.4825, 0.7745, 0.0015], ["Si", 0.7808, 0.4787, 0.9983], ["O", 0.5428, 0.0179, 0.3873], ["O", 0.1393, 0.577, 0.5579], ["O", 0.7188, 0.2275, 0.3935], ["O", 0.4948, 0.4736, 0.3933], ["O", 0.8666, 0.4141, 0.7962], ["O", 0.0267, 0.4631, 0.8811], ["Ba", 0.7431, 0.5502, 0.4184], ["Ba", 0.2606, 0.24, 0.9324], ["O", 0.3818, 0.8813, 0.9904], ["Ba", 0.7824, 0.9262, 0.615], ["O", 0.5263, 0.6244, 0.7927], ["O", 0.6289, 0.1057, 0.9944], ["Ba", 0.7524, 0.7574, 0.9386], ["O", 0.6546, 0.8795, 0.8765], ["O", 0.8718, 0.8717, 0.9998], ["O", 0.4751, 0.2553, 0.9634], ["O", 0.835, 0.737, 0.8089], ["Ba", 0.5003, 0.4944, 0.9605], ["O", 0.3941, 0.0258, 0.6], ["Ba", 0.4182, 0.0148, 0.6652], ["Ba", 0.4881, 0.2389, 0.4088], ["O", 0.513, 0.7058, 0.5426], ["O", 0.6293, 0.628, 0.3612], ["Ba", 0.7069, 0.5966, 0.6519], ["Ba", 0.8323, 0.265, 0.6658], ["Ba", 0.5976, 0.4814, 0.561], ["O", 0.2626, 0.3023, 0.3901], ["Ba", 0.1587, 0.1548, 0.6222], ["O", 0.9755, 0.9798, 0.3934], ["O", 0.5806, 0.8016, 0.6528], ["Ba", 0.2754, 0.6949, 0.5156], ["O", 0.2637, 0.4761, 0.9613], ["O", 0.7591, 0.9887, 0.9544], ["Ba", 0.7168, 0.1891, 0.5066], ["O", 0.8831, 0.7029, 0.6222], ["Ba", 0.6729, 0.8377, 0.5101], ["O", 0.6483, 0.0997, 0.6623], ["O", 0.8868, 0.0843, 0.4742], ["O", 0.1181, 0.7148, 0.7473], ["Ba", 0.4148, 0.4163, 0.7826], ["Ba", 0.2441, 0.5198, 0.4094], ["Ba", 0.9051, 0.3173, 0.9126], ["O", 0.2289, 0.7472, 0.3923], ["Ba", 0.2426, 0.4847, 0.6143], ["O", 0.546, 0.9851, 0.4745], ["Ba", 0.2015, 0.9803, 0.8613], ["O", 0.115, 0.2672, 0.5682], ["Ba", 0.0036, 0.0, 0.9452], ["O", 0.1959, 0.8923, 0.5376], ["O", 0.7052, 0.0236, 0.5553], ["O", 0.3829, 0.0919, 0.8894], ["O", 0.8813, 0.3716, 0.9874], ["O", 0.8205, 0.7371, 0.7147], ["Ba", 0.7513, 0.2358, 0.7671], ["Ba", 0.3504, 0.1024, 0.7574], ["O", 0.0423, 0.229, 0.9633], ["Ba", 0.7398, 0.5691, 0.7565], ["Ba", 0.7535, 0.9955, 0.4191], ["O", 0.0575, 0.3835, 0.6519], ["Ba", 0.5098, 0.3511, 0.6782], ["O", 0.9941, 0.0092, 0.61], ["Ba", 0.0837, 0.7923, 0.5943], ["O", 0.101, 0.1469, 0.3625], ["O", 0.7213, 0.395, 0.7099], ["O", 0.1529, 0.5873, 0.4679], ["O", 0.346, 0.9582, 0.8107], ["Ba", 0.2503, 0.3545, 0.5227], ["Ba", 0.02, 0.6586, 0.6835], ["Ba", 0.9551, 0.5602, 0.5033], ["O", 0.465, 0.5341, 0.6324], ["Ba", 0.5825, 0.1734, 0.5941], ["O", 0.7975, 0.4007, 0.5303], ["O", 0.8662, 0.3834, 0.3661], ["O", 0.0091, 0.5462, 0.3903], ["Ba", 0.1228, 0.633, 0.9173], ["O", 0.8207, 0.6844, 0.4656], ["O", 0.788, 0.7707, 0.388], ["Ba", 0.1751, 0.3593, 0.7142], ["O", 0.0101, 0.1237, 0.8848], ["O", 0.3163, 0.2048, 0.6875], ["O", 0.3907, 0.8685, 0.3601], ["O", 0.2826, 0.0772, 0.4024], ["O", 0.2129, 0.6979, 0.6427], ["Ba", 0.0314, 0.259, 0.8188], ["O", 0.4669, 0.2945, 0.5446], ["Ba", 0.4367, 0.7819, 0.5997], ["Ba", 0.5268, 0.0559, 0.8402], ["Ba", 0.01, 0.5975, 0.8242], ["O", 0.2358, 0.0337, 0.9627], ["O", 0.7336, 0.5262, 0.9609], ["Ba", 0.0053, 0.7586, 0.42], ["O", 0.2099, 0.2855, 0.7776], ["Ba", 0.9489, 0.8583, 0.7612], ["O", 0.8992, 0.0745, 0.7973], ["O", 0.5332, 0.2117, 0.7859], ["Ba", 0.8745, 0.94, 0.8523], ["O", 0.7298, 0.3747, 0.6182], ["O", 0.9806, 0.7584, 0.9541], ["Ba", 0.0676, 0.1633, 0.4383], ["O", 0.1977, 0.1599, 0.4927], ["O", 0.0647, 0.7889, 0.8685], ["O", 0.3764, 0.4758, 0.7198], ["O", 0.4347, 0.8856, 0.7246], ["Ba", 0.0309, 0.0656, 0.5329], ["Ba", 0.6591, 0.9034, 0.7064], ["Ba", 0.6463, 0.6796, 0.8419], ["O", 0.1138, 0.6342, 0.9909], ["Ba", 0.5169, 0.9996, 0.9363], ["O", 0.5336, 0.7315, 0.9638], ["Ba", 0.3839, 0.6768, 0.6866], ["Ba", 0.3893, 0.9059, 0.4289], ["Ba", 0.3414, 0.7651, 0.7739], ["Ba", 0.3744, 0.0451, 0.5285], ["Ba", 0.9394, 0.421, 0.586]]}, "structure_after_r2scan": {"lattice_angstrom": [[10.88, 0.0, 0.0], [0.0, 10.88, 0.0], [0.0, 0.0, 38.643]], "sites_fractional": [["Si", 0.0152, 0.0275, 0.353], ["Si", 0.2507, 0.1666, 0.369], ["Si", 0.9772, 0.4836, 0.3521], ["Si", 0.2736, 0.7759, 0.3528], ["Si", 0.4918, 0.9767, 0.3483], ["Si", 0.7686, 0.2731, 0.3547], ["Si", 0.5225, 0.5216, 0.3537], ["Si", 0.7333, 0.7342, 0.3498], ["Si", 0.1229, 0.3787, 0.3175], ["Si", 0.3722, 0.1234, 0.319], ["Si", 0.1247, 0.8801, 0.3191], ["Si", 0.3715, 0.6224, 0.3189], ["Si", 0.6246, 0.3758, 0.3184], ["Si", 0.8706, 0.1284, 0.3183], ["Si", 0.6307, 0.8734, 0.314], ["Si", 0.8746, 0.624, 0.3157], ["Si", 0.0003, 0.2522, 0.2825], ["Si", 0.2495, 0.0003, 0.282], ["Si", 0.0025, 0.7521, 0.2824], ["Si", 0.2479, 0.4994, 0.2824], ["Si", 0.4979, 0.2504, 0.2832], ["Si", 0.7529, 0.0034, 0.2812], ["Si", 0.4976, 0.7464, 0.2817], ["Si", 0.7487, 0.4983, 0.2812], ["Si", 0.125, 0.125, 0.2463], ["Si", 0.375, 0.375, 0.2463], ["Si", 0.125, 0.625, 0.2463], ["Si", 0.375, 0.875, 0.2463], ["Si", 0.625, 0.125, 0.2463], ["Si", 0.875, 0.375, 0.2463], ["Si", 0.625, 0.625, 0.2463], ["Si", 0.875, 0.875, 0.2463], ["Si", 0.0, 0.0, 0.2112], ["Si", 0.25, 0.25, 0.2112], ["Si", 0.0, 0.5, 0.2112], ["Si", 0.25, 0.75, 0.2112], ["Si", 0.5, 0.0, 0.2112], ["Si", 0.75, 0.25, 0.2112], ["Si", 0.5, 0.5, 0.2112], ["Si", 0.75, 0.75, 0.2112], ["Si", 0.125, 0.375, 0.176], ["Si", 0.375, 0.125, 0.176], ["Si", 0.125, 0.875, 0.176], ["Si", 0.375, 0.625, 0.176], ["Si", 0.625, 0.375, 0.176], ["Si", 0.875, 0.125, 0.176], ["Si", 0.625, 0.875, 0.176], ["Si", 0.875, 0.625, 0.176], ["Si", 0.0, 0.25, 0.1408], ["Si", 0.25, 0.0, 0.1408], ["Si", 0.0, 0.75, 0.1408], ["Si", 0.25, 0.5, 0.1408], ["Si", 0.5, 0.25, 0.1408], ["Si", 0.75, 0.0, 0.1408], ["Si", 0.5, 0.75, 0.1408], ["Si", 0.75, 0.5, 0.1408], ["Si", 0.125, 0.125, 0.1056], ["Si", 0.375, 0.375, 0.1056], ["Si", 0.125, 0.625, 0.1056], ["Si", 0.375, 0.875, 0.1056], ["Si", 0.625, 0.125, 0.1056], ["Si", 0.875, 0.375, 0.1056], ["Si", 0.625, 0.625, 0.1056], ["Si", 0.875, 0.875, 0.1056], ["Si", 0.002, 0.0004, 0.0694], ["Si", 0.2502, 0.2506, 0.0701], ["Si", 0.9993, 0.5006, 0.0706], ["Si", 0.249, 0.7507, 0.0698], ["Si", 0.501, 0.9987, 0.0711], ["Si", 0.753, 0.248, 0.0697], ["Si", 0.5008, 0.4989, 0.0691], ["Si", 0.7504, 0.7465, 0.0699], ["Si", 0.1255, 0.3777, 0.0356], ["Si", 0.3759, 0.1237, 0.0362], ["Si", 0.1229, 0.8729, 0.0335], ["Si", 0.3716, 0.6234, 0.034], ["Si", 0.6298, 0.3738, 0.0338], ["Si", 0.877, 0.1229, 0.0334], ["Si", 0.6282, 0.8759, 0.036], ["Si", 0.8772, 0.6242, 0.0342], ["Si", 0.9865, 0.2712, 0.0006], ["Si", 0.2715, 0.9806, 0.0008], ["Si", 0.9898, 0.7554, 0.9975], ["Si", 0.2137, 0.5275, 0.9995], ["Si", 0.5297, 0.2146, 0.0021], ["Si", 0.7587, 0.9877, 0.9983], ["Si", 0.4828, 0.7733, 0.002], ["Si", 0.78, 0.4781, 0.9985], ["O", 0.5442, 0.0204, 0.3858], ["O", 0.1622, 0.5532, 0.5558], ["O", 0.7201, 0.2326, 0.3929], ["O", 0.4947, 0.4724, 0.3929], ["O", 0.8828, 0.3858, 0.7913], ["O", 0.01, 0.4642, 0.8846], ["Ba", 0.7576, 0.5418, 0.4156], ["Ba", 0.2615, 0.2416, 0.9338], ["O", 0.38, 0.8786, 0.9908], ["Ba", 0.794, 0.9074, 0.6115], ["O", 0.5423, 0.6137, 0.786], ["O", 0.63, 0.1078, 0.9947], ["Ba", 0.7537, 0.7527, 0.9381], ["O", 0.6708, 0.8723, 0.8699], ["O", 0.8724, 0.8702, 0.9998], ["O", 0.4734, 0.2544, 0.9643], ["O", 0.8511, 0.7142, 0.8039], ["Ba", 0.4992, 0.494, 0.9613], ["O", 0.4018, 0.0069, 0.5979], ["Ba", 0.444, 0.9991, 0.6638], ["Ba", 0.4909, 0.2383, 0.4099], ["O", 0.525, 0.6864, 0.5378], ["O", 0.627, 0.6307, 0.3615], ["Ba", 0.7153, 0.5792, 0.6484], ["Ba", 0.8422, 0.2525, 0.6647], ["Ba", 0.6136, 0.4655, 0.5587], ["O", 0.2737, 0.2952, 0.3886], ["Ba", 0.189, 0.1123, 0.6158], ["O", 0.9758, 0.9843, 0.3917], ["O", 0.5889, 0.7821, 0.6522], ["Ba", 0.2974, 0.6672, 0.5128], ["O", 0.2616, 0.474, 0.9621], ["O", 0.7563, 0.9848, 0.9548], ["Ba", 0.725, 0.1748, 0.5057], ["O", 0.8837, 0.6802, 0.6136], ["Ba", 0.6882, 0.8211, 0.507], ["O", 0.669, 0.0776, 0.6602], ["O", 0.8987, 0.0715, 0.4722], ["O", 0.1653, 0.7147, 0.7317], ["Ba", 0.4256, 0.4028, 0.7786], ["Ba", 0.244, 0.5101, 0.4074], ["Ba", 0.8983, 0.3081, 0.9131], ["O", 0.2331, 0.7445, 0.3925], ["Ba", 0.2566, 0.4619, 0.6133], ["O", 0.5622, 0.9715, 0.4715], ["Ba", 0.2141, 0.9657, 0.8657], ["O", 0.1368, 0.2507, 0.5681], ["Ba", 0.0006, 0.9997, 0.9457], ["O", 0.2062, 0.8659, 0.5311], ["O", 0.7108, 0.005, 0.5528], ["O", 0.3912, 0.0904, 0.8905], ["O", 0.8801, 0.3706, 0.9874], ["O", 0.8414, 0.7179, 0.711], ["Ba", 0.7597, 0.2157, 0.7631], ["Ba", 0.3607, 0.0824, 0.7585], ["O", 0.0406, 0.2275, 0.9632], ["Ba", 0.758, 0.55, 0.7547], ["Ba", 0.7549, 0.0001, 0.4179], ["O", 0.0521, 0.4096, 0.6535], ["Ba", 0.5168, 0.3415, 0.6729], ["O", 0.0066, 0.9802, 0.6005], ["Ba", 0.0939, 0.7636, 0.5874], ["O", 0.104, 0.149, 0.3606], ["O", 0.7248, 0.3754, 0.7068], ["O", 0.1887, 0.5124, 0.4711], ["O", 0.3527, 0.9517, 0.8121], ["Ba", 0.2684, 0.3356, 0.5197], ["Ba", 0.0306, 0.6397, 0.6752], ["Ba", 0.9783, 0.5347, 0.5005], ["O", 0.4875, 0.5118, 0.6204], ["Ba", 0.5924, 0.1559, 0.5919], ["O", 0.8217, 0.3852, 0.528], ["O", 0.8708, 0.382, 0.3644], ["O", 0.0092, 0.5472, 0.3893], ["Ba", 0.1232, 0.6268, 0.9191], ["O", 0.8475, 0.6691, 0.4631], ["O", 0.7864, 0.7738, 0.3875], ["Ba", 0.1851, 0.3345, 0.7093], ["O", 0.0148, 0.1077, 0.8808], ["O", 0.3227, 0.1968, 0.6725], ["O", 0.3944, 0.8656, 0.3594], ["O", 0.2811, 0.0682, 0.4], ["O", 0.2354, 0.6859, 0.6358], ["Ba", 0.0432, 0.2315, 0.8136], ["O", 0.4985, 0.2676, 0.538], ["Ba", 0.4474, 0.7515, 0.5994], ["Ba", 0.5358, 0.0552, 0.8423], ["Ba", 0.0158, 0.5741, 0.8283], ["O", 0.2341, 0.03, 0.9625], ["O", 0.7328, 0.526, 0.9609], ["Ba", 0.004, 0.7669, 0.4167], ["O", 0.2245, 0.2707, 0.7728], ["Ba", 0.9791, 0.8306, 0.7575], ["O", 0.9183, 0.0495, 0.7871], ["O", 0.5406, 0.1969, 0.783], ["Ba", 0.8893, 0.9242, 0.847], ["O", 0.7422, 0.3512, 0.6155], ["O", 0.983, 0.7606, 0.954], ["Ba", 0.0795, 0.1577, 0.4376], ["O", 0.2173, 0.1369, 0.4902], ["O", 0.0708, 0.7726, 0.8647], ["O", 0.3797, 0.4552, 0.7137], ["O", 0.4502, 0.8772, 0.7252], ["Ba", 0.0439, 0.0473, 0.5302], ["Ba", 0.6756, 0.8779, 0.7059], ["Ba", 0.6555, 0.6731, 0.8384], ["O", 0.1133, 0.6337, 0.991], ["Ba", 0.5151, 0.0023, 0.9401], ["O", 0.5364, 0.7325, 0.9642], ["Ba", 0.3652, 0.6758, 0.6918], ["Ba", 0.3944, 0.9032, 0.4278], ["Ba", 0.3583, 0.7577, 0.7766], ["Ba", 0.3907, 0.0215, 0.5253], ["Ba", 0.9542, 0.4009, 0.5851]]}, "definitions": "The barrier for holes is the channel's valence edge less the insulator's, and that for electrons is the insulator's conduction edge less the channel's. By our own rule, the glass's valence edge passes over one filled level for every 20 anions, which in oxides usually puts it 0.2 to 0.7 eV under the highest, and with nitrogen can put it further. Its conduction edge passes over up to as many empty levels that are spread over fewer than ten atoms.", "notes_on_the_results": {"why_null": "Most of this design's stacks have no gap, so charge can cross their interfaces and pin the line-up. The mean barriers are left null, as are those of each stack with no gap."}, "run_times": ["r²SCAN and HSE06 on the channel's crystal in our DFT code (8 atoms): 26 s on 16 vCPUs (Intel Xeon).", "melt, quench and vibrations of the glass with PET-MAD, 6 runs (88 atoms): 935 to 1,506 s each on 4 vCPUs (AMD EPYC).", "r²SCAN relaxation of the glass in our DFT code, 6 runs (88 atoms): 201 to 2,735 s each on 16 vCPUs (AMD EPYC, Intel Xeon).", "levels of the glass in our DFT code, once with HSE06 and twice with dielectric-dependent PBE0, 6 runs (88 atoms): 299 to 526 s each on 16 vCPUs (AMD EPYC, Intel Xeon).", "melt and quench of the insulator on the channel with PET-MAD, 10 runs (202 atoms): 509 to 1,329 s each on 16 vCPUs (AMD EPYC, Intel Xeon).", "r²SCAN relaxation of the stack in our DFT code, 10 runs (202 atoms): 204 to 875 s each on 16 vCPUs (AMD EPYC, Intel Xeon)."]}